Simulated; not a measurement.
{"formula": "PtGaSn", "space_group": "F-43m", "property": "Mössbauer parameters", "of": {"nucleus": "119Sn"}, "method": {"name": "r²SCAN", "program": "dft", "known_error": "In our tests its isomer shifts missed 27 measured ones by 0.12 mm/s on average, and its splittings were typically a quarter off, and too large for tin(II)."}, "notes": ["The parameters are for atoms at rest. Velocities are for the γ ray of 23.87 keV.", "The isomer shift is against CaSnO₃ or SnO₂, from the density at the nucleus by a straight line that is fitted to the measured shifts of 27 sites. How well it ranks similar crystals hasn't been tested.", "The values leave out spin–orbit coupling."], "values": {"sites": {"Sn": {"isomer_shift_mm_per_s": 1.8, "quadrupole_splitting_mm_per_s": 0}}}, "structure": {"cell": {"a": 6.213}, "sites": [["Pt", "4a", 0, 0, 0], ["Ga", "4c", 0.25, 0.25, 0.25], ["Sn", "4d", 0.75, 0.75, 0.75]], "relaxed_in": "r²SCAN", "starting_structure": "a calculated one from the Open Quantum Materials Database"}, "ground_state": {"method": "r²SCAN", "program": "dft", "energy_above_hull_meV_per_atom": 0, "magnetic_order": "none"}, "notes_on_the_results": {"notes": ["By Löwdin's projections, Sn's valence shell holds 1.33 s and 2.48 p electrons. These counts move charge from anions to cations, so they compare only between sites with like neighbours, and to about 0.03 electron. In a few test crystals an s electron was worth about +3.6 mm/s of shift, and a p electron −0.4."]}, "run_times": {"this_property": ["r²SCAN single point with electric field gradients, 2 runs (3 atoms): 15 s (19×19×19 k-mesh) and 34 s (26×26×26 k-mesh) on 4 vCPUs (AMD EPYC).", "r²SCAN single point (3 atoms, 15×15×15 k-mesh): 9 s on 4 vCPUs (AMD EPYC).", "Together these used 3.9 vCPU-minutes."]}}